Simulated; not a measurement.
{"material": "amorphous SiO₂/largely crystalline HfO₂ with an oxide layer of 50% Ca and 50% Ta", "family": "dipole layers between amorphous silica and largely crystalline hafnia", "design": {"dopant": "Ta", "codopant": "Ca", "share": 50}, "added_cations_1e14_per_cm2": {"Ca": 3.63, "Ta": 3.63}, "method": "Learned potentials made this structure. NEP89 quenched the two films, and PET-MAD relaxed them, and then, with every mass set to 25 u, melted the middle of the stack at 5000 K, held it at 3200 K for 4.5 ps, cooled it to 1400 K in 9 ps and then to 100 K, and relaxed it. r²SCAN at 500 eV (PAW, Γ point, dipole correction) then relaxed it for up to 12 steps, towards 0.12 eV/Å. Atoms tagged 0 stayed where the potentials put them, and those tagged 2 moved as one body. The undoped stacks' and crystalline oxides' values were calculated beforehand in the DFT code, with the same PAW files. A threshold shift is the vacuum step of a blank, which is the same stack with a layer of HfO₂, less this stack's.", "check_against_measurements": "This method missed its check: for six elements, differences between mean shifts were 0.32 V off, where 0.25 was allowed and predicting no change gives 0.44. That supports a large change's direction, and not its size. The other quantities are unchecked. No measured shift was compared for Ca.", "limits": "There is no silicon channel, gate metal or fixed charge, and the layer was put at the interface by hand. The potentials have no explicit long-range electrostatics. PET-MAD's energies favour large dipoles more than r²SCAN's do, so it probably exaggerates differences between layers. The slab's free faces can set its gap. The melt's height is fixed by an assumed volume for each oxide, which the added thickness mostly repeats.", "note": "This is one small glass. Its step scatters from glass to glass by 0.6 to 1.2 V, depending on the layer, so only the mean of many is a prediction. A state's shares are as the DFT code divides it among the atoms, and another division would give other shares.", "zero_of_the_shifts": "The blank only adds HfO₂ to HfO₂, which should shift nothing, yet its vacuum step lies 0.26 ± 0.05 V from that of the stack with no layer, for an unknown cause. So the zero of these shifts is unsure by about that much, and those from the blank were mostly more negative than the measured ones.", "threshold_shift_of_all_cells_V": {"mean": -0.554, "standard_error": 0.076, "cells": 128, "mean_from_the_stack_with_no_layer": -0.289}, "r2SCAN": {"vacuum_step_hafnia_less_silica_eV": -1.32, "slab_gap_eV": 4.291, "highest_filled_state_shares": {"O": 0.95, "Si": 0.0, "Hf": 0.03, "Ca": 0.01, "Ta": 0.01}, "lowest_empty_state_shares": {"O": 0.4, "Si": 0.01, "Hf": 0.18, "Ca": 0.0, "Ta": 0.42}, "threshold_shift_V": -0.541, "largest_force_left_eV_per_angstrom": 0.117, "dopants": {"Ca": {"effective_coordination_number": 4.95, "oxygen_bond_angstrom": 2.384, "share_of_its_oxygens_on_Si": 0.56, "share_of_its_oxygens_on_Hf": 0.67}, "Ta": {"effective_coordination_number": 4.96, "oxygen_bond_angstrom": 1.923, "share_of_its_oxygens_on_Si": 0.35, "share_of_its_oxygens_on_Hf": 0.55}}, "Si_O_Si_bridges": 41, "oxygens_on_one_Si": 14, "O_O_bonds": 0}, "structure_from_the_learned_potentials": {"cell_angstrom": [10.5, 10.5, 29.0], "elements": "O O O O Si O Si O O O O O Si O O Si Si Si O Si Si O O O Si O Si O O Si O O O Si O O O O O Si Si O O Si O O O O O Si Si O O O O O O Si Si O Si O O O Si Si O O Si O O Si O Hf Hf O O O O O O O O O O O O Hf O O Hf Hf O O O Hf Hf O O Hf O Hf Hf O Hf Hf Hf Hf O O Hf O Hf O O O O O O O O O O Hf O O O O Hf Hf Hf Hf O O O O Hf O Hf O O Hf O O O O O Ca Ca Ca O O O Ta Ta O Ta O Ta O Ca O O O O O", "tags": "0100111100100001010001101111000100100000111011001000101111110001101011012121122222111221122212221112111211211122221211112111212221121222222121111111111111111111111111", "positions_angstrom": [[7.958, 3.794, 7.583], [6.236, 8.625, 9.978], [5.118, 6.359, 5.283], [9.864, 5.05, 6.032], [3.089, 9.219, 9.602], [0.683, 3.214, 9.683], [3.687, 2.739, 10.71], [7.417, 8.536, 16.097], [9.252, 0.925, 7.734], [0.346, 1.408, 5.601], [5.158, 2.088, 10.462], [6.62, 9.999, 7.597], [1.799, 3.466, 8.545], [5.679, 4.941, 7.372], [5.818, 0.955, 5.424], [10.094, 8.1, 12.263], [1.825, 1.175, 6.279], [5.33, 7.724, 10.99], [1.164, 7.209, 6.49], [4.845, 2.131, 5.974], [5.746, 4.946, 5.739], [6.535, 4.004, 9.619], [4.302, 9.838, 14.119], [1.703, 10.051, 6.284], [0.296, 3.542, 11.192], [2.827, 5.638, 13.832], [6.769, 5.408, 10.385], [7.089, 4.978, 11.936], [5.318, 7.782, 7.612], [0.31, 5.913, 7.064], [3.46, 8.271, 5.938], [0.113, 2.203, 12.111], [8.858, 8.914, 8.763], [5.643, 9.071, 8.546], [3.769, 8.116, 10.653], [2.117, 8.838, 8.363], [7.311, 4.863, 5.274], [4.976, 3.59, 5.222], [1.847, 2.175, 7.567], [2.095, 8.552, 6.764], [9.101, 7.379, 9.332], [7.455, 2.416, 11.941], [7.534, 0.706, 9.9], [9.296, 1.217, 6.105], [8.842, 7.618, 13.257], [3.228, 3.566, 9.346], [4.357, 10.012, 8.864], [9.771, 6.56, 8.089], [7.822, 6.429, 9.705], [6.4, 3.652, 8.056], [5.002, 7.804, 6.012], [8.697, 2.614, 5.528], [9.919, 7.525, 10.731], [8.28, 0.032, 5.555], [10.167, 0.443, 9.973], [6.917, 10.147, 14.192], [1.262, 4.596, 11.991], [8.858, 0.075, 9.075], [5.531, 0.314, 13.618], [2.015, 3.204, 14.002], [6.719, 10.214, 5.959], [3.318, 1.574, 5.701], [5.481, 2.404, 7.484], [9.329, 4.189, 11.063], [6.534, 1.389, 11.036], [8.514, 4.124, 6.086], [2.083, 9.82, 10.67], [6.064, 8.851, 5.335], [8.257, 3.83, 12.212], [5.372, 6.189, 10.503], [1.253, 4.799, 7.796], [2.589, 4.318, 12.93], [6.317, 2.391, 21.954], [5.441, 9.333, 19.52], [7.782, 2.388, 23.346], [5.359, 0.44, 16.503], [4.683, 2.726, 17.878], [1.064, 5.891, 21.957], [1.064, 9.396, 21.954], [1.067, 2.394, 21.964], [9.04, 9.404, 21.756], [3.828, 7.645, 23.713], [8.153, 0.794, 18.683], [2.558, 4.247, 19.544], [10.302, 9.481, 17.918], [6.634, 4.136, 23.776], [3.791, 9.405, 21.757], [1.064, 0.605, 17.602], [4.982, 4.171, 20.172], [3.826, 4.143, 23.723], [5.204, 7.639, 22.247], [7.787, 5.888, 23.345], [5.059, 8.677, 17.699], [1.389, 7.644, 23.766], [9.042, 2.392, 21.764], [5.198, 0.641, 22.246], [7.112, 8.098, 14.121], [2.244, 9.428, 17.361], [2.824, 1.049, 15.986], [10.448, 0.644, 22.248], [2.152, 1.839, 18.739], [3.943, 9.531, 16.197], [0.937, 7.603, 17.948], [6.64, 7.639, 23.772], [3.936, 5.864, 19.572], [8.94, 5.671, 19.557], [7.787, 9.393, 23.343], [3.893, 2.501, 19.627], [10.282, 0.671, 20.154], [4.966, 0.728, 20.063], [2.536, 5.891, 23.343], [6.314, 9.39, 21.957], [2.535, 2.392, 23.351], [9.074, 4.143, 23.72], [10.015, 7.659, 19.861], [1.383, 0.641, 23.775], [7.902, 3.984, 19.48], [6.549, 6.389, 15.118], [2.371, 7.018, 19.056], [7.279, 8.92, 19.345], [9.074, 0.64, 23.721], [1.726, 0.225, 13.328], [4.587, 5.927, 17.599], [6.334, 7.094, 17.027], [6.631, 0.641, 23.772], [0.201, 1.08, 15.751], [3.825, 0.644, 23.719], [1.386, 4.145, 23.778], [10.452, 7.644, 22.244], [8.98, 2.357, 19.59], [9.116, 9.579, 19.587], [10.45, 4.141, 22.252], [7.676, 6.407, 18.22], [9.041, 5.894, 21.76], [9.079, 7.645, 23.713], [3.794, 5.889, 21.76], [2.536, 9.396, 23.341], [3.792, 2.396, 21.765], [5.199, 4.138, 22.251], [1.387, 6.794, 16.171], [6.315, 5.887, 21.961], [3.267, 5.718, 15.966], [5.028, 7.507, 20.167], [10.377, 4.055, 20.127], [4.465, 4.102, 15.426], [3.805, 3.822, 11.985], [2.488, 1.748, 11.107], [0.073, 5.856, 14.269], [6.477, 4.337, 14.296], [3.104, 8.0, 13.23], [5.673, 7.852, 12.559], [10.5, 5.608, 18.163], [1.967, 4.276, 16.814], [5.118, 2.37, 16.103], [1.062, 3.944, 18.404], [10.322, 2.503, 17.993], [0.838, 0.514, 11.441], [0.896, 7.482, 12.961], [1.635, 1.478, 14.628], [6.887, 2.707, 16.02], [7.661, 0.359, 16.417], [5.848, 0.276, 12.007], [10.143, 9.716, 12.233], [3.95, 7.623, 15.486], [5.157, 1.811, 14.102], [8.76, 4.144, 13.691]]}, "structure_after_r2SCAN": {"cell_angstrom": [10.5, 10.5, 29.0], "elements": "O O O O Si O Si O O O O O Si O O Si Si Si O Si Si O O O Si O Si O O Si O O O Si O O O O O Si Si O O Si O O O O O Si Si O O O O O O Si Si O Si O O O Si Si O O Si O O Si O Hf Hf O O O O O O O O O O O O Hf O O Hf Hf O O O Hf Hf O O Hf O Hf Hf O Hf Hf Hf Hf O O Hf O Hf O O O O O O O O O O Hf O O O O Hf Hf Hf Hf O O O O Hf O Hf O O Hf O O O O O Ca Ca Ca O O O Ta Ta O Ta O Ta O Ca O O O O O", "tags": "0100111100100001010001101111000100100000111011001000101111110001101011012121122222111221122212221112111211211122221211112111212221121222222121111111111111111111111111", "positions_angstrom": [[7.958, 3.794, 7.583], [6.261, 8.591, 9.95], [5.118, 6.359, 5.283], [9.864, 5.05, 6.032], [3.096, 9.194, 9.595], [0.654, 3.178, 9.635], [3.679, 2.669, 10.664], [7.423, 8.481, 15.988], [9.252, 0.925, 7.734], [0.346, 1.408, 5.601], [5.155, 2.048, 10.398], [6.62, 9.999, 7.597], [1.799, 3.466, 8.545], [5.679, 4.941, 7.372], [5.818, 0.955, 5.424], [10.075, 8.046, 12.236], [1.825, 1.175, 6.279], [5.344, 7.662, 10.922], [1.164, 7.209, 6.49], [4.845, 2.131, 5.974], [5.746, 4.946, 5.739], [6.558, 3.963, 9.618], [4.307, 9.702, 13.957], [1.703, 10.051, 6.284], [0.258, 3.477, 11.142], [2.817, 5.564, 13.714], [6.785, 5.37, 10.376], [7.084, 4.935, 11.927], [5.318, 7.782, 7.612], [0.31, 5.913, 7.064], [3.46, 8.271, 5.938], [0.102, 2.137, 12.055], [8.858, 8.914, 8.763], [5.643, 9.071, 8.546], [3.792, 8.05, 10.568], [2.117, 8.838, 8.363], [7.311, 4.863, 5.274], [4.976, 3.59, 5.222], [1.847, 2.175, 7.567], [2.095, 8.552, 6.764], [9.093, 7.374, 9.32], [7.422, 2.347, 11.913], [7.554, 0.7, 9.85], [9.296, 1.217, 6.105], [8.818, 7.519, 13.194], [3.222, 3.554, 9.336], [4.357, 10.012, 8.864], [9.771, 6.56, 8.089], [7.83, 6.404, 9.704], [6.4, 3.652, 8.056], [5.002, 7.804, 6.012], [8.697, 2.614, 5.528], [9.927, 7.491, 10.701], [8.28, 0.032, 5.555], [10.203, 0.389, 9.943], [6.919, 10.048, 14.029], [1.235, 4.532, 11.92], [8.875, 0.062, 9.063], [5.517, 0.182, 13.453], [1.904, 3.17, 13.952], [6.719, 10.214, 5.959], [3.318, 1.574, 5.701], [5.481, 2.404, 7.484], [9.288, 4.113, 11.02], [6.523, 1.339, 10.969], [8.514, 4.124, 6.086], [2.096, 9.715, 10.713], [6.064, 8.851, 5.335], [8.225, 3.753, 12.176], [5.376, 6.132, 10.434], [1.253, 4.799, 7.796], [2.551, 4.22, 12.868], [6.269, 2.132, 21.706], [5.308, 9.111, 19.319], [7.734, 2.129, 23.099], [5.356, 0.285, 16.327], [4.564, 2.558, 17.654], [1.016, 5.632, 21.71], [1.016, 9.136, 21.706], [1.019, 2.135, 21.716], [8.992, 9.145, 21.509], [3.78, 7.386, 23.465], [8.065, 0.539, 18.549], [2.499, 4.053, 19.384], [10.11, 9.102, 17.706], [6.586, 3.877, 23.528], [3.743, 9.146, 21.51], [0.757, 0.365, 17.734], [4.939, 3.926, 19.932], [3.778, 3.884, 23.476], [5.156, 7.38, 22.0], [7.738, 5.629, 23.098], [4.895, 8.548, 17.513], [1.341, 7.384, 23.518], [8.994, 2.133, 21.517], [5.15, 0.382, 21.998], [7.09, 8.017, 14.03], [2.124, 9.429, 17.227], [3.008, 1.047, 15.672], [10.4, 0.385, 22.001], [2.029, 1.732, 18.531], [3.828, 9.465, 16.03], [0.861, 7.348, 17.743], [6.591, 7.38, 23.524], [3.904, 5.635, 19.321], [8.933, 5.43, 19.335], [7.738, 9.134, 23.095], [3.825, 2.291, 19.399], [10.316, 0.348, 19.782], [4.887, 0.509, 19.828], [2.488, 5.632, 23.095], [6.266, 9.131, 21.71], [2.487, 2.133, 23.104], [9.026, 3.884, 23.472], [9.942, 7.393, 19.72], [1.334, 0.382, 23.528], [7.819, 3.774, 19.263], [6.425, 6.374, 15.06], [2.359, 6.818, 18.799], [7.133, 8.594, 18.965], [9.025, 0.381, 23.474], [1.682, 0.167, 13.309], [4.619, 5.806, 17.401], [6.379, 7.069, 16.974], [6.583, 0.382, 23.524], [0.23, 0.852, 15.782], [3.776, 0.385, 23.472], [1.338, 3.886, 23.53], [10.403, 7.385, 21.996], [8.864, 2.17, 19.38], [8.96, 9.257, 19.348], [10.402, 3.881, 22.004], [7.78, 6.174, 17.931], [8.993, 5.635, 21.512], [9.03, 7.386, 23.466], [3.746, 5.63, 21.512], [2.487, 9.137, 23.094], [3.743, 2.137, 21.518], [5.15, 3.878, 22.004], [1.303, 6.594, 15.989], [6.267, 5.628, 21.713], [3.262, 5.615, 15.806], [5.001, 7.249, 19.932], [10.311, 3.795, 19.909], [4.443, 3.982, 15.253], [3.777, 3.713, 11.955], [2.481, 1.66, 11.011], [0.094, 5.713, 14.136], [6.537, 4.295, 14.335], [3.064, 7.909, 13.095], [5.677, 7.767, 12.486], [10.502, 5.383, 17.993], [1.967, 4.12, 16.648], [5.045, 2.205, 15.882], [1.055, 3.688, 18.198], [10.181, 2.334, 17.797], [0.846, 0.439, 11.438], [0.872, 7.414, 12.914], [1.577, 1.424, 14.613], [6.834, 2.558, 15.882], [7.636, 0.293, 16.201], [5.838, 0.159, 11.848], [10.102, 9.66, 12.213], [3.72, 7.567, 15.339], [5.174, 1.687, 13.907], [8.768, 4.049, 13.647]]}, "run_times": ["melt and quench of 2 cells with the learned potential PET-MAD, 64 runs (166 atoms): 2,098 to 5,606 s each on 4 vCPUs (AMD EPYC, Intel Xeon).", "r²SCAN relaxation, 128 runs (166 atoms): 123 to 838 s each on 16 vCPUs (AMD EPYC, Intel Xeon).", "HSE06 single point, 4 runs (166 atoms): 647 to 908 s each on 16 vCPUs (AMD EPYC, Intel Xeon)."]}